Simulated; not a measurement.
{"formula": "CaGe2VO7", "space_group": "C2", "property": "magnetic ordering temperature, exchange couplings and magnons", "method": {"name": "r²SCAN+U (U = 1 eV on V) fit to collinear orders' energies, with a classical Monte Carlo", "program": "The DFT code and UppASD 6.0.2", "known_error": "On oxides and fluorides with a U it was mostly too low, and came within a quarter of the measured ordering temperature for 7 of 9 in our first test but only 1 of 11 in a second, where it gave 0.1 to 2 times the measured one, and it was far too high for a ferromagnetic iodide."}, "notes": ["The couplings are from the energies of collinear orders, with the relaxed crystal held. 10 runs were made, in cells of up to 22 atoms. The k-meshes have 36 to 45 points.", "They are fitted to E = −Σ J e·e over pairs of unit vectors, so a positive J favours parallel spins. There are 5 couplings, out to 7.6 Å, which take in those of longer bonds. The fit has no separate term for one bond within that reach, at 7.54 Å, so its coupling is either missing or taken in by others. They have as many terms as there are energies, so nothing tests the fit.", "The Curie–Weiss temperature is much rougher than an ordering temperature, and can have the wrong sign where couplings compete.", "A coupling's neighbours are the number of such pairs that an atom of its first site has, on average.", "With the same couplings, quantum spins S would have mean-field and Curie–Weiss temperatures (S + 1)/S times as large as these classical ones.", "With a U the couplings and magnons may still be too strong. Classical spins order too low, which can hide that in the temperature.", "The remaining notes are on the crystal's structure and ground state.", "r²SCAN+U can choose the wrong magnetic order, or give one to a crystal that really has none.", "A U can give moments to a compound with one d electron that really has none, as it does the metal SrVO₃, and VO₂, whose ions really pair."], "values": {"curie_temperature_K": 12, "mean_field_temperature_K": 16, "curie_weiss_temperature_K": 16, "model_keeps_the_order": true, "magnon_bandwidth_meV": 15, "spin_wave_stiffness_meV_Å2": 38, "exchange_stiffness_pJ_per_m": 0.11, "mean_spins_with_what_they_induce_μB": {"V": 1.0}, "chief_couplings": [{"pair": "V–V", "distance_Å": 4.73, "neighbours": 2, "J_meV": 0.84}, {"pair": "V–V", "distance_Å": 5.41, "neighbours": 4, "J_meV": 0.52}, {"pair": "V–V", "distance_Å": 6.78, "neighbours": 2, "J_meV": 0.02}, {"pair": "V–V", "distance_Å": 6.82, "neighbours": 4, "J_meV": 0.1}, {"pair": "V–V", "distance_Å": 7.62, "neighbours": 2, "J_meV": -0.02}]}, "structure": {"cell": {"a": 6.785, "b": 8.43, "c": 4.732, "beta": 99.27}, "sites": [["Ca", "2a", 0, 0, 0], ["Ge", "4c", 0.2238, 0.274, 0.4265], ["V", "2a", 0, 0.5997, 0], ["O", "2b", 0, 0.1833, 0.5], ["O", "4c", 0.1105, 0.7839, 0.257], ["O", "4c", 0.177, 0.4488, 0.2334], ["O", "4c", 0.2104, 0.6221, 0.7995]], "relaxed_in": "r²SCAN+U (U = 1 eV on V)", "starting_structure": "a calculated one from the Alexandria database"}, "ground_state": {"method": "r²SCAN+U", "program": "dft", "energy_above_hull_meV_per_atom": 63, "magnetic_order": "ferromagnetic"}, "notes_on_the_results": {"notes": ["All of one atom's couplings add up to: V +4.14 meV.", "In the model this order is stable against every small turn, so no spiral, canting or other order lies lower.", "The magnons are from linear spin-wave theory without anisotropy. Their stiffness is the geometric mean of three principal values that run from 27 to 45 meV Å²."]}, "run_times": {"this_property": ["r²SCAN+U single point, 6 runs (22 atoms, spin-polarised): from 7 s to 17 s (both of those: 36 k-points) on 16 vCPUs (AMD EPYC), summing to 79 s.", "r²SCAN+U single point, 4 runs (22 atoms, 36 k-points, spin-polarised): 21 to 33 s each on 4 vCPUs (AMD EPYC), summing to 1.9 min.", "UppASD, classical Heisenberg Monte Carlo temperature scan with the model's ground state and spin waves (1 spin and 7 couplings per cell, supercells of some thousands of spins): 23 s on 16 vCPUs (AMD EPYC).", "Together these used 35 vCPU-minutes."]}}